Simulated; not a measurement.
{"material": "Pnma Co₂Si(001) on R3m InSe(0001)", "family": "metals on semiconductors and insulators", "design": {"substrate": "InSe R3m", "film": "Co2Si", "fit": 1}, "method": "One abrupt interface between two stoichiometric slabs in vacuum, at 0 K, with the film strained to the substrate. Indices are on the axes of each space group's standard setting. Each crystal was relaxed beforehand in r²SCAN+rVV10 in VASP. The learned potential PET-MAD ranked its faces and endings, and with D3 chose the arrangement, and but for magnetic metals and some other magnets set the film's thinning and inner displacements and each slab's far face, which DFT holds as they are. r²SCAN+rVV10 in our DFT code (PAW, 480 eV, dipole correction) relaxed up to 6 Å on each side of the interface, and the same atoms of each slab alone, for up to three pairs of endings. The values are those of the pair with the highest work of separation less the cost of its two cuts, which is the potential's less what the bare slabs gain in DFT. Band edges are those of the unstrained bulk crystals in HSE06, plus any spin–orbit shift from r²SCAN in VASP, lined up by the atoms' potentials in each slab's middle, and followed to the interface along any field there.", "check_against_measurements": {"summary": "The barriers were compared with published measurements on 249 pairs, whatever face was measured and with a pair's two barriers related by its measured gap, and were 0.45 eV off for electrons and 0.53 for holes (root mean square), with the largest misses on wide gaps. Their differences between two substrates under one metal beat predicting none, though for electrons only narrowly without the gaps of over 5 eV, but those between two metals on one substrate didn't: they were 0.44 eV off against 0.38, though 70% of those measured at 0.2 eV or more had the right sign. The works were compared with those of 62 pairs, mostly from liquid drops on ceramics or glass and then raised by 28% (the median by which the solid metals' calculated surface energies exceed their liquids' measured surface tensions), and were 0.76 J/m² too high on average, most of all on nitrides, SiC and diamond, and their differences were worse than predicting none (1.04 against 0.54 J/m²). The dipole is unchecked. Where two metals' barriers were calculated to differ by 0.65 eV or more, the measured difference was typically a third of that, so a ranking of metals is the calculation's, and may not hold in real contacts. The 25 electron barriers that were calculated at 0.6 eV or less, with 1.5 eV or more for holes, were 0.5 eV too low on average. About a fifth of the library was added after this comparison: most of its magnets, ordered alloys and semimetals, every crystal of over 24 atoms, and those with Pr, Nd or a noble gas. Eleven electron barriers with those metals, seven of them Cr's, were then 0.77 eV off, or 0.43 without Cr on BN, which was 2.2 eV too low. Three more were stopped unfinished.", "properties": {"electron barrier": {"bar": "missed, with an error in a change of substrate of 0.63 eV, against a bar of 0.40 and 1.31 for predicting no change", "least_change_taken_as_resolved": "0.65 eV"}, "hole barrier": {"bar": "missed, with an error in a change of substrate of 0.80 eV, against a bar of 0.40 and 1.71 for predicting no change", "least_change_taken_as_resolved": "0.8 eV"}}, "failed": {"a barrier's change between two metals on one substrate": "an error of 0.44 eV, against a bar of 0.40 and 0.38 for predicting no change", "work of separation": "an error in a change of 1.04 J/m², against a bar of 0.45 and 0.54 for predicting no change"}}, "known_limit": "Against measurements of liquid metals on crystals with a gap, this method's works of separation did worse than predicting no change. They are those of ideal, clean faces, and can be many times the measured ones, above all on diamond, SiC and nitrides. Our DFT code often warns that a k-mesh, which is shifted off Γ, lacks the crystal's symmetry. For 107 bulk crystals with that warning, the HSE06 gaps were within 0.1 eV of VASP's. Its effect on the slabs is untested.", "warnings": ["Co₂Si is taken to have no magnetic order, and so has no spin here, whether or not r²SCAN would give it a moment.", "Nothing tests how far the two crystals would react in time, or whether this interface could be grown. Other faces, endings or oxygen contents can give very different values."], "caution": "Some of these results are doubtful; see the notes after them.", "substrate": {"formula": "InSe", "space_group": "R3m", "lattice_lengths_A": [4.022, 4.022, 25.297], "face": "(0001)", "cells_in_the_ending": 1, "outer_planes_before_relaxing": "Se, In at 1.3 Å", "on_the_relaxed_bare_face": "each element's outermost atom lies at a depth of 0.0 Å for Se and 1.3 Å for In", "hse06_gap_eV": 1.12, "r2scan_rvv10_gap_without_spin_orbit_coupling_eV": 0.8, "spin_orbit_coupling_included": true, "bare_ionisation_energy_eV": 5.68, "bare_electron_affinity_eV": 4.55}, "film": {"formula": "Co2Si", "space_group": "Pnma", "lattice_lengths_A": [4.798, 3.659, 6.982], "face": "(001)", "cells_in_the_ending": 1, "outer_planes_before_relaxing": "CoSi, Co at 1.1 Å, Co at 1.5 Å, CoSi at 2.4 Å", "on_the_relaxed_bare_face": "each element's outermost atom lies at a depth of 0.0 Å for Co and 0.2 Å for Si", "note": "The lattice lengths are the unstrained crystal's, and the bare levels the strained film's.", "bare_work_function_eV": 4.64}, "fit": "4 cells of Co₂Si(001) on 5 of InSe(0001), with [010] along [10-10], in 70.0 Å² and 156 atoms; the film is strained by +4.8% and −4.8% in the plane and +0.5% along its normal", "values": {"electron_barrier_eV": 0.58, "hole_barrier_eV": 0.55, "work_of_separation_J_per_m2": 1.05, "shortest_distance_across_A": 2.26, "interface_dipole_eV": -0.48}, "standard_errors": {}, "definitions": {"electron_barrier_eV": "The substrate's conduction edge less the Fermi level.", "hole_barrier_eV": "The Fermi level less the substrate's valence edge.", "work_of_separation_J_per_m2": "The energy to part the interface into two relaxed slabs, with the film still strained.", "shortest_distance_across_A": "The shortest distance between an atom of the substrate and one of the film.", "interface_dipole_eV": "How far joining raises the film's levels against the substrate's, from where a common vacuum level puts them."}, "search": ["the learned potential PET-MAD, with D3's dispersion, relaxed 32 placings, and has a work of separation of 1.25 J/m² for this one", "InSe ends, before relaxing and in one cell of its face, in Se, In at 1.3 Å", "Co₂Si ends, before relaxing and in one cell of its face, in CoSi, Co at 1.1 Å, Co at 1.5 Å, CoSi at 2.4 Å"], "other_endings": [], "bonding": "shortest distance across 2.26 Å (Co–Se, the film's atom first); contacts within 1.17 times their covalent radii and 0.7 Å of both atoms' shortest: Co–Se 15.7 per nm² at 2.26–2.49 Å, Si–Se 1.4 per nm² at 2.52 Å, Co–In 1.4 per nm² at 2.90 Å", "structure": {"cell_A": [[0.0, 6.966, 0.0], [-10.055, -3.483, 0.0], [0.0, 0.0, 50.4]], "symbols": "Se In In Se Se In In Se Se In In Se Se In In Se Se In In Se Se In In Se Se In In Se Se In In Se Se In In Se Se In In Se Se In In Se Se In In Se Se In In Se Se In In Se Se In In Se Co Si Co Co Si Co Co Si Co Co Si Co Co Si Co Co Si Co Co Si Co Co Si Co Co Si Co Co Si Co Co Si Co Co Si Co Co Si Co Co Si Co Co Si Co Co Si Co Co Si Co Co Si Co Co Si Co Co Si Co Co Si Co Co Si Co Co Si Co Co Si Co Co Si Co Co Si Co Co Si Co Co Si Co Co Si Co Co Si Co Co Si Co Co Si Co", "substrate_atoms": 60, "positions_from_the_learned_potential_A": [[-6.03, 3.49, 6.73], [-8.04, 2.33, 8.0], [-8.04, 2.32, 10.8], [-4.02, 0.0, 12.07], [-8.04, 2.32, 15.18], [-6.03, 1.16, 16.44], [-6.03, 1.16, 19.23], [-8.04, 2.32, 20.5], [-6.03, 1.16, 23.61], [-8.01, -0.01, 24.95], [-0.43, 0.51, 27.57], [-6.59, 0.29, 29.5], [-2.01, 3.49, 6.73], [-4.02, 2.33, 8.0], [-4.02, 2.32, 10.8], [-0.0, 0.0, 12.07], [-4.02, 2.32, 15.18], [-2.01, 1.16, 16.44], [-2.01, 1.16, 19.23], [-4.02, 2.32, 20.5], [-2.01, 1.16, 23.61], [-4.03, -0.03, 24.87], [-5.08, 3.39, 27.58], [-2.55, 0.29, 29.24], [-4.02, 0.01, 6.73], [-6.03, -1.15, 8.0], [-6.03, -1.16, 10.8], [-2.01, 3.48, 12.07], [-6.03, -1.16, 15.18], [-4.02, 4.64, 16.44], [-4.02, 4.64, 19.23], [-6.03, -1.16, 20.5], [-4.02, 4.64, 23.61], [-6.04, 3.52, 24.91], [-8.26, -1.0, 27.71], [-2.92, 3.8, 29.26], [-8.04, 0.01, 6.73], [-10.05, -1.15, 8.0], [-0.0, 2.32, 10.8], [-6.03, 3.48, 12.07], [-0.0, 2.32, 15.18], [-8.04, -2.32, 16.44], [-8.04, -2.32, 19.23], [0.0, 2.32, 20.5], [-8.04, -2.32, 23.61], [-0.02, 6.94, 24.87], [-1.05, 3.46, 27.5], [-6.92, 3.76, 29.51], [-10.05, -3.48, 6.73], [-2.01, 5.81, 8.0], [-2.01, 5.81, 10.8], [-8.04, 0.0, 12.07], [-2.01, 5.81, 15.18], [-10.06, 1.16, 16.44], [0.0, 4.64, 19.23], [-2.01, 5.81, 20.5], [-0.0, 4.64, 23.61], [-2.02, 3.5, 24.86], [-4.6, 0.55, 27.56], [-9.38, 1.84, 28.63], [-4.52, 0.28, 43.67], [-2.14, 0.28, 43.48], [-5.84, -1.46, 42.71], [-3.31, 5.51, 42.35], [-4.53, 0.28, 41.46], [-1.89, 0.28, 41.18], [-5.26, -1.46, 40.31], [-2.55, 5.51, 40.01], [-3.77, 0.28, 39.22], [-1.27, 0.28, 38.77], [-5.04, -1.46, 38.03], [-2.73, 5.5, 37.71], [-4.41, 0.28, 36.81], [-2.1, 0.28, 36.49], [-5.89, -1.46, 35.76], [-3.36, 5.51, 35.28], [-4.63, 0.28, 34.55], [-1.85, 0.28, 34.23], [-5.29, -1.46, 33.37], [-2.48, 5.51, 33.03], [-3.74, 0.28, 32.3], [-1.25, 0.29, 31.81], [-4.82, -1.46, 31.22], [-2.67, 5.52, 30.71], [-9.55, -3.2, 43.67], [-7.17, 3.77, 43.48], [-0.82, 5.51, 42.71], [-8.34, 2.02, 42.35], [-9.55, -3.2, 41.46], [-6.91, 3.76, 41.18], [-0.23, 5.51, 40.31], [-7.58, 2.02, 40.01], [-8.8, 3.76, 39.22], [-6.29, 3.76, 38.77], [-0.01, 5.5, 38.03], [-7.76, 2.02, 37.71], [-9.44, -3.2, 36.81], [-7.12, 3.76, 36.49], [-0.84, 5.51, 35.75], [-8.38, 2.02, 35.28], [-9.58, -3.2, 34.51], [-6.95, 3.77, 34.17], [-0.18, 5.51, 33.33], [-7.57, 2.03, 32.92], [-8.84, 3.75, 32.12], [-6.23, 3.76, 31.68], [-0.05, 5.48, 31.03], [-7.84, 1.97, 30.55], [-4.52, 3.76, 43.67], [-2.14, 3.77, 43.48], [-5.84, 2.02, 42.71], [-3.31, 2.02, 42.35], [-4.53, 3.77, 41.46], [-1.89, 3.76, 41.18], [-5.26, 2.02, 40.31], [-2.55, 2.02, 40.01], [-3.77, 3.76, 39.22], [-1.27, 3.76, 38.77], [-5.04, 2.02, 38.03], [-2.73, 2.02, 37.71], [-4.41, 3.77, 36.81], [-2.1, 3.76, 36.49], [-5.89, 2.02, 35.76], [-3.36, 2.02, 35.29], [-4.64, 3.77, 34.55], [-1.86, 3.77, 34.23], [-5.27, 2.03, 33.37], [-2.5, 2.02, 33.04], [-3.74, 3.77, 32.32], [-1.25, 3.76, 31.84], [-4.8, 2.03, 31.23], [-2.65, 2.04, 30.72], [-9.55, 0.28, 43.67], [-7.17, 0.28, 43.48], [-0.82, 2.02, 42.71], [-8.34, -1.46, 42.35], [-9.55, 0.28, 41.46], [-6.91, 0.28, 41.18], [-0.23, 2.02, 40.31], [-7.58, -1.46, 40.01], [-8.8, 0.28, 39.22], [-6.29, 0.28, 38.77], [-0.01, 2.02, 38.03], [-7.76, -1.46, 37.71], [-9.44, 0.28, 36.81], [-7.12, 0.28, 36.49], [-0.84, 2.02, 35.75], [-8.38, -1.46, 35.28], [-9.6, 0.28, 34.51], [-6.95, 0.28, 34.18], [-0.18, 2.02, 33.33], [-7.59, -1.46, 32.92], [-8.84, 0.29, 32.17], [-6.23, 0.29, 31.75], [-10.02, -1.43, 31.06], [-7.8, -1.41, 30.57]], "relaxed_positions_A": [[-6.03, 3.49, 6.73], [-8.04, 2.33, 8.0], [-8.04, 2.32, 10.8], [-4.02, 0.0, 12.07], [-8.04, 2.32, 15.18], [-6.03, 1.16, 16.44], [-6.03, 1.16, 19.23], [-8.04, 2.32, 20.5], [-6.03, 1.16, 23.61], [-8.02, -0.02, 24.96], [-0.48, 0.47, 27.56], [-6.61, 0.28, 29.5], [-2.01, 3.49, 6.73], [-4.02, 2.33, 8.0], [-4.02, 2.32, 10.8], [0.0, 0.0, 12.07], [-4.02, 2.32, 15.18], [-2.01, 1.16, 16.44], [-2.01, 1.16, 19.23], [-4.02, 2.32, 20.5], [-2.01, 1.16, 23.61], [-4.02, -0.04, 24.88], [-5.09, 3.38, 27.55], [-2.58, 0.29, 29.25], [-4.02, 0.01, 6.73], [-6.03, -1.15, 8.0], [-6.03, -1.16, 10.8], [-2.01, 3.48, 12.07], [-6.03, -1.16, 15.18], [-4.02, 4.64, 16.44], [-4.02, 4.64, 19.23], [-6.03, -1.16, 20.5], [-4.02, 4.64, 23.61], [-6.04, 3.53, 24.89], [-8.31, -1.08, 27.74], [-2.94, 3.81, 29.25], [-8.04, 0.01, 6.73], [-10.05, -1.15, 8.0], [0.0, 2.32, 10.8], [-6.03, 3.48, 12.07], [0.0, 2.32, 15.18], [-8.04, -2.32, 16.44], [-8.04, -2.32, 19.23], [0.0, 2.32, 20.5], [-8.04, -2.32, 23.61], [-0.03, 6.94, 24.85], [-1.08, 3.49, 27.48], [-6.9, 3.77, 29.52], [-10.05, -3.48, 6.73], [-2.01, 5.81, 8.0], [-2.01, 5.81, 10.8], [-8.04, 0.0, 12.07], [-2.01, 5.81, 15.18], [-10.06, 1.16, 16.44], [0.0, 4.64, 19.23], [-2.01, 5.81, 20.5], [0.0, 4.64, 23.61], [-2.03, 3.49, 24.85], [-4.61, 0.58, 27.56], [-9.38, 1.82, 28.62], [-4.48, 0.29, 43.71], [-2.1, 0.29, 43.52], [-5.81, -1.45, 42.75], [-3.27, 5.51, 42.39], [-4.49, 0.29, 41.5], [-1.85, 0.29, 41.22], [-5.22, -1.45, 40.36], [-2.51, 5.51, 40.05], [-3.74, 0.29, 39.27], [-1.23, 0.29, 38.81], [-5.0, -1.45, 38.07], [-2.69, 5.51, 37.75], [-4.37, 0.29, 36.85], [-2.06, 0.29, 36.53], [-5.84, -1.45, 35.8], [-3.3, 5.51, 35.29], [-4.61, 0.29, 34.58], [-1.8, 0.29, 34.27], [-5.27, -1.45, 33.38], [-2.42, 5.52, 33.03], [-3.73, 0.29, 32.35], [-1.21, 0.29, 31.85], [-4.78, -1.45, 31.25], [-2.63, 5.52, 30.74], [-9.51, -3.2, 43.71], [-7.13, 3.77, 43.52], [-0.78, 5.51, 42.75], [-8.3, 2.03, 42.39], [-9.52, -3.19, 41.5], [-6.88, 3.77, 41.22], [-0.2, 5.51, 40.36], [-7.54, 2.03, 40.05], [-8.76, 3.77, 39.27], [-6.26, 3.77, 38.81], [0.02, 5.51, 38.07], [-7.72, 2.03, 37.75], [-9.4, -3.19, 36.85], [-7.09, 3.77, 36.53], [-0.78, 5.51, 35.78], [-8.34, 2.03, 35.32], [-9.53, -3.19, 34.54], [-6.93, 3.77, 34.2], [-0.13, 5.52, 33.36], [-7.57, 2.03, 32.93], [-8.83, 3.76, 32.12], [-6.22, 3.76, 31.68], [-0.03, 5.48, 31.03], [-7.82, 1.98, 30.56], [-4.48, 3.77, 43.71], [-2.1, 3.77, 43.52], [-5.81, 2.03, 42.75], [-3.27, 2.03, 42.39], [-4.49, 3.77, 41.5], [-1.85, 3.77, 41.22], [-5.22, 2.03, 40.36], [-2.51, 2.03, 40.05], [-3.74, 3.77, 39.27], [-1.23, 3.77, 38.81], [-5.0, 2.03, 38.07], [-2.69, 2.03, 37.75], [-4.37, 3.77, 36.85], [-2.06, 3.77, 36.53], [-5.84, 2.03, 35.79], [-3.3, 2.03, 35.29], [-4.62, 3.78, 34.59], [-1.8, 3.77, 34.27], [-5.26, 2.03, 33.38], [-2.42, 2.03, 33.03], [-3.72, 3.77, 32.37], [-1.21, 3.77, 31.88], [-4.77, 2.04, 31.25], [-2.63, 2.05, 30.72], [-9.51, 0.29, 43.71], [-7.13, 0.29, 43.52], [-0.78, 2.03, 42.75], [-8.3, -1.45, 42.39], [-9.52, 0.29, 41.5], [-6.88, 0.29, 41.22], [-0.2, 2.03, 40.36], [-7.54, -1.45, 40.05], [-8.76, 0.29, 39.27], [-6.26, 0.29, 38.81], [0.02, 2.03, 38.07], [-7.72, -1.46, 37.75], [-9.4, 0.29, 36.85], [-7.09, 0.29, 36.53], [-0.78, 2.03, 35.78], [-8.33, -1.45, 35.32], [-9.55, 0.29, 34.54], [-6.92, 0.28, 34.21], [-0.12, 2.02, 33.35], [-7.58, -1.46, 32.92], [-8.83, 0.3, 32.17], [-6.22, 0.31, 31.74], [-10.03, -1.43, 31.05], [-7.82, -1.42, 30.58]], "largest_force_eV_per_A": 0.018}, "notes_on_the_results": {"warnings": ["The joined cell has rearranged, moving an atom of Se in InSe by 1.6 Å, and another search could end elsewhere.", "Co₂Si relaxed to a volume 6% under that of the measured structure from which it started."]}, "run_times": ["structure search with the learned potential PET-MAD and D3 (156 atoms): 332 s on 16 vCPUs (AMD EPYC).", "r²SCAN+rVV10 potentials and edges of a bulk crystal in our DFT code (4 atoms): 8 s on 16 vCPUs (Intel Xeon).", "HSE06 band edges of a bulk crystal in our DFT code (4 atoms): 13 s on 16 vCPUs (AMD EPYC).", "r²SCAN+rVV10 relaxation of a slab in our DFT code, 3 runs (60 to 156 atoms): 39 to 763 s each on 16 vCPUs (AMD EPYC).", "r²SCAN+rVV10 single point of a slab in our DFT code (156 atoms): 285 s on 60 vCPUs (AMD EPYC).", "r²SCAN+rVV10 single point of a slab in our DFT code, 2 runs (60 to 96 atoms): 77 to 179 s each on 16 vCPUs (AMD EPYC)."]}